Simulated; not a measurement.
{"formula": "Rb2AcNpSe4", "space_group": "P2/m", "property": "refractive index and optical absorption", "method": {"name": "r²SCAN+rVV10 by independent particles, moved to HSE06's gap, without excitons, local fields, phonons or spin–orbit coupling", "program": "dft", "known_error": "We have no test on magnets, and in our tests on 54 other crystals with direct gaps over 1.2 eV, it missed the refractive index measured below the gap by 3% on average."}, "notes": ["Spin–orbit coupling, which is left out, splits a partly filled f shell, and may change the gap and this spectrum markedly.", "The onsets share the error of HSE06's gap. We have no test on such magnets, and in our tests on four magnetic dioxides of actinides HSE06 missed the measured gap by 0.3 eV on average.", "The remaining notes are on the crystal's structure and ground state.", "A partly filled 5f shell has several states in r²SCAN, and a calculation can end in one that is up to 0.1 eV per atom above the lowest, with another gap and another ranking of the magnetic orders.", "The ground state's moments on neptunium are the spins alone, without the orbital moments that spin–orbit coupling brings. The real moments on neptunium, and their order, may be quite different, or they may vanish.", "r²SCAN puts the filled 5f levels of neptunium too high and the empty ones too low, so the real gap may be much wider than r²SCAN's.", "With spin–orbit coupling a gap in r²SCAN+rVV10 is usually too narrow, so it needn't be nearer the real one than the gap without.", "r²SCAN+rVV10 can choose the wrong magnetic order, or give one to a crystal that really has none."], "caution": "Some of these results are doubtful; see the notes after them.", "structure": {"cell": {"a": 7.731, "b": 4.461, "c": 8.296, "beta": 108.05}, "sites": [["Rb", "1a", 0, 0, 0], ["Rb", "1e", 0.5, 0.5, 0], ["Ac", "1f", 0, 0.5, 0.5], ["Np", "1g", 0.5, 0, 0.5], ["Se", "2m", 0.2477, 0, 0.709], ["Se", "2n", 0.2767, 0.5, 0.2975]], "relaxed_in": "r²SCAN+rVV10", "starting_structure": "a calculated one from the Alexandria database"}, "values": {"refractive_index_at_long_wavelengths": 2.22, "electronic_permittivity": 4.94, "refractive_index_at_589_nm": 2.45, "refractive_index_at_589_nm_by_polarisation": {"perpendicular to the ab plane": 2.18, "along a": 2.47, "along b": 2.68}, "birefringence_at_long_wavelengths": 0.21, "birefringence_at_589_nm": 0.499, "abbe_number": null, "onset_of_direct_absorption_at_1_per_μm_eV": 2.05, "onset_above_band_gap_eV": 0.08, "onset_of_direct_absorption_at_10_per_μm_eV": 2.81, "direct_absorption_at_589_nm_per_μm": 1.5, "efficiency_of_an_ideal_solar_cell_0.5_μm_thick_by_direct_absorption_percent": 20.1}, "ground_state": {"method": "r²SCAN+rVV10", "program": "dft", "energy_above_hull_meV_per_atom": 9, "magnetic_order": "ferromagnetic", "kind_of_order_is_decided_in_this_method": false}, "notes_on_the_results": {"notes": ["Every transition is moved up by 1.00 eV, which makes the least direct gap 2.00 eV, as in HSE06. The band gap in HSE06 is 1.97 eV, and without phonons nothing is absorbed between the two.", "The transition across r²SCAN+rVV10's least direct gap, at Γ, is weak: its Kane energy 2|p|²/m is 0.67 eV, as a mean over polarisations. The first transition at that point whose mean Kane energy is 1 eV or more lies 1.57 eV higher.", "Some polarisation reaches 1 per μm at 2.00 eV, and at 2.78 eV all of them do, a spread of 0.78 eV. The first polarisation lies along b and the last perpendicular to the ab plane, 90° apart.", "Up to 9 eV, the mean ε₂, smoothed by 0.1 eV, has peaks of 1.6 at 2.8 eV, 5.1 at 5.0 eV and 7.0 at 7.5 eV.", "Light of 589 nm lies above the direct gap, so the index there is the real part of a complex one, which we haven't tested and which can change fast with the wavelength. The mean index rises by 0.1361 from 656 to 486 nm, for an Abbe number of 10.7, which doesn't count, since the crystal absorbs at or near those wavelengths.", "Sunlight (AM1.5G) offers 15.3 mA/cm² above the band gap of 1.97 eV, of which a film 500 nm thick on a mirror, with no reflection at its front, absorbs 13.1. With only the radiative loss of a perfect absorber with that gap, a film's efficiency would be 20.1%. That is as uncertain as the absorption near the edge.", "The shift exceeds the gap that it corrects, so the strength of the absorption near the edge is uncertain. Where that absorption is strong, the index is uncertain too, even at long wavelengths. In a magnet one shift for all transitions is crude, and those within an ion's own shell, which colour many such crystals, are missing. With Np, spin–orbit coupling could lower the edge by anything from almost nothing to about 1.2 eV, and no value from this spectrum is corrected for that. If p, d or f levels of Np form a band edge, spin–orbit coupling mixes them, which can brighten a weak or forbidden transition, though not one that parity forbids, and can shrink the spread between polarisations. r²SCAN+rVV10 misplaces the f levels of Np, so the transitions from or to them are unreliable.", "The remaining notes are on the crystal's structure and ground state.", "The magnetic order is undecided, since the lowest states are too close to rank with confidence.", "The gap depends on the order: in r²SCAN+rVV10 and on the same k-points, another state, with opposed spins and no net moment, has a gap that is 0.12 eV wider."]}, "run_times": {"this_property": ["HSE06 single point with band energies, 2 runs (8 atoms, 45 k-points, bands at 8 k-points, spin-polarised): 7.0 to 7.5 min each on 32 vCPUs (Intel Xeon).", "PBEsol+U single point, 2 runs (8 atoms, 12 k-points, spin-polarised): 16 s to 1.8 min each on 4 vCPUs (Intel Xeon).", "PBEsol+U search for the lowest filling of the orbitals (8 atoms, 12 k-points, spin-polarised, light settings): 3.6 min on 4 vCPUs (Intel Xeon).", "r²SCAN+rVV10 single point with independent-particle optics, 2 runs (8 atoms, 140 k-points, spin-polarised): 4.3 min (1 k-point for the optics, 38 empty bands) and 8.4 min (71 empty bands, k·p interpolation between the k-points) on 16 vCPUs (Intel Xeon).", "Together these used 11 vCPU-hours."]}}